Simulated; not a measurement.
{"formula": "CrCo5Ga4", "space_group": "P4/mmm", "property": "relaxed structure and formation energy", "method": {"name": "r²SCAN", "program": "dft", "known_error": "On magnetic metals in our tests, it missed measured formation enthalpies by 0.08 eV per atom and volumes by 2% on average. Its competing phases and elements may have used any of our builds. Put on one zero, their energies agreed within 0.13 meV per atom in nine of ten, but about one magnetic run in fifty ended in another state."}, "notes": ["A learned potential took the relaxation's first steps, and DFT finished it. No distortion of lower symmetry was looked for, except any that an order of spins or orbitals brings, so the crystal may be unstable against one.", "The hull is built from a list of measured and predicted phases of these elements, in the same method. Most of those were relaxed by a learned potential and then loosely by DFT, which in a few left the potential's cell as it was.", "In our tests the cohesive energies of 22 transition metals missed by 0.4 eV per atom on average, and a compound carries its elements' errors in proportion.", "The states at the Fermi level are averaged over about 0.1 eV.", "A label such as Co1 counts that element's sites, in the structure's order.", "Our list of phases has no other structure of this formula, so none was compared.", "r²SCAN puts the magnetic metals Cr, Fe and Co too low in energy beside many of their compounds, so one that has been made can seem unstable, most of all where that element is among its competing phases. In our tests, the formation energies of CoSb, Co₂P, Zr₂Co, HfCo₂, FeGe, FeSi and Cr₃Si lay about 0.1 to 0.2 eV per atom above measured ones, but those of Pt's alloys with Cr or Fe (CrPt₃, FePt, FePt₃ and Fe₃Pt) lay about as far below.", "r²SCAN can give a metal moments that are too large, or that the real one lacks, and can choose the wrong order."], "caution": "Some of these results are doubtful; see the notes after them.", "structure": {"cell": {"a": 2.849, "c": 14.284}, "sites": [["Cr", "1a", 0, 0, 0], ["Co", "1d", 0.5, 0.5, 0.5], ["Co", "2h", 0.5, 0.5, 0.0983], ["Co", "2h", 0.5, 0.5, 0.3012], ["Ga", "2g", 0, 0, 0.1975], ["Ga", "2g", 0, 0, 0.4005]], "relaxed_in": "r²SCAN", "before_relaxation": {"source": "a calculated one from the Alexandria database", "space_group": "P4/mmm", "cell": {"a": 2.87, "c": 14.441}, "sites": [["Cr", "1a", 0, 0, 0], ["Co", "1d", 0.5, 0.5, 0.5], ["Co", "2h", 0.5, 0.5, 0.0958], ["Co", "2h", 0.5, 0.5, 0.2995], ["Ga", "2g", 0, 0, 0.1964], ["Ga", "2g", 0, 0, 0.3989]]}}, "values": {"formation_energy_eV_per_atom": -0.121, "energy_above_hull_meV_per_atom": 30, "cohesive_energy_eV_per_atom": 3.97, "band_gap_eV": 0.0, "states_at_fermi_level_per_eV_per_atom": 0.38, "unenhanced_sommerfeld_coefficient_mJ_per_K2_per_mol_of_atoms": 0.89, "density_g_per_cm3": 8.96, "volume_Å3_per_atom": 11.6, "magnetic_order": "ferromagnetic", "kind_of_order_is_decided_in_this_method": false, "net_moment_μB_per_formula_unit": 4.1, "dimensions_of_bonding": 3, "is_polar": false, "nearest_neighbours_Å": {"Co–Ga": 2.46, "Cr–Co": 2.46}, "neighbours": {"Cr": "8 Co at 2.46 Å, 2 Ga at 2.82 Å and 4 Cr at 2.85 Å", "Co1": "8 Ga at 2.47 Å and 6 Co (2 at 2.84 and 4 at 2.85 Å)", "Co2": "4 Cr at 2.46 Å, 4 Ga at 2.46 Å and 6 Co (1 at 2.81, 4 at 2.85 and 1 at 2.90 Å)", "Co3": "8 Ga (4 at 2.46 and 4 at 2.50 Å) and 6 Co (1 at 2.84, 4 at 2.85 and 1 at 2.90 Å)", "Ga1": "8 Co (4 at 2.46 and 4 at 2.50 Å), 1 Cr at 2.82 Å and 5 Ga (4 at 2.85 and 1 at 2.90 Å)", "Ga2": "8 Co (4 at 2.46 and 4 at 2.47 Å) and 6 Ga (1 at 2.84, 4 at 2.85 and 1 at 2.90 Å)"}, "lowest_mixture_of_other_formulas": [{"formula": "CoGa", "space_group": "Pm-3m", "share_of_atoms": 0.8, "formation_energy_eV_per_atom": -0.189, "structure_is_from": "the Materials Project"}, {"formula": "Co", "share_of_atoms": 0.1}, {"formula": "Cr", "share_of_atoms": 0.1}], "energy_above_that_mixture_meV_per_atom": 30}, "notes_on_the_results": {"notes": ["The formation energy is relative to antiferromagnetic bcc Cr, ferromagnetic fcc Co (lower in r²SCAN than its usual form) and α-Ga.", "The magnetic order is undecided, since the lowest states are too close to rank with confidence."]}, "run_times": {"relaxation_and_ground_state": ["The learned potential PET-OMat, first guess at the structure, which DFT may not use (10 atoms): 9 s on 4 vCPUs (AMD EPYC).", "r²SCAN single point (10 atoms, 72 k-points, spin-polarised): 2.1 min on 4 vCPUs (AMD EPYC).", "r²SCAN relaxation, 8 runs (spin-polarised): from 13 s (10 atoms, 324 k-points, 4 steps) to 2.7 min (20 atoms, 162 k-points, 6 steps) on 16 vCPUs, summing to 6.7 min.", "r²SCAN single point, 19 runs (10 atoms): from 11 s (400 k-points, spin-polarised, light settings) to 50 s (507 k-points, spin-polarised, light settings) on 4 vCPUs (AMD EPYC), summing to 8.0 min.", "r²SCAN single point, 20 runs (spin-polarised): from 14 s (20 atoms, 196 k-points, light settings) to 2.6 min (40 atoms, 200 k-points) on 16 vCPUs, summing to 10 min.", "r²SCAN single point with band energies (10 atoms, 800 k-points, bands at 198 k-points, spin-polarised): 23 s on 16 vCPUs (AMD EPYC).", "Together these used 5.3 vCPU-hours."]}}